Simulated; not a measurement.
{"formula": "CsMnScCl6", "space_group": "P312", "property": "effective masses", "method": {"name": "r²SCAN+U+rVV10 without spin–orbit coupling or phonons, as the bare bands' conductivity masses, averaged over each edge's carriers at 300 K", "program": "The DFT code and BoltzTraP2 26.3.1"}, "notes": ["A carrier's mass is the harmonic mean over directions.", "The distance to the next band is the least at one k-point, among the states within 0.1 eV of the edge.", "A density-of-states mass is that of one band with both spins which would hold as many carriers.", "The moments are held in their order, which a real crystal may have lost at 300 K. Another order, even of nearly the same energy, can halve or double a heavy mass.", "Values are capped at 50 mₑ. A heavier mass is only rough, and the interpolation's noise can make it far too light.", "These masses can depend strongly on the U, and with the same U two codes differed by a quarter in one of our tests. Real carriers in such a crystal may hop as small polarons, which are left out.", "Coordinates of k are in the reciprocal axes of the conventional cell.", "The remaining notes are on the crystal's structure and ground state.", "In our tests on five chlorides and bromides, the gap in r²SCAN with a U was up to 1.5 eV too narrow.", "r²SCAN+U+rVV10 can choose the wrong magnetic order, or give one to a crystal that really has none."], "caution": "Some of these results are doubtful; see the notes after them.", "values": {"electron_mass_mₑ": 19, "electron_masses_by_direction_mₑ": {"in the ab plane": 14, "along c": "over 50"}, "electron_density_of_states_mass_mₑ": 6.8, "effective_density_of_conduction_states_at_300_K_per_cm3": 4.4e+20, "conduction_bottom_at": "near k = (0, 0, 0.08)", "distance_to_the_next_conduction_band_of_its_spin_eV": 0.02, "distance_to_the_conduction_bottom_of_the_other_spin_eV": 0.05, "hole_mass_mₑ": 11, "hole_masses_by_direction_mₑ": {"in the ab plane": 8.5, "along c": 22}, "hole_density_of_states_mass_mₑ": 10, "effective_density_of_valence_states_at_300_K_per_cm3": 8.5e+20, "valence_top_at": "near k = (0, 0, 0.08)", "distance_to_the_next_valence_band_of_its_spin_eV": 0.0, "distance_to_the_valence_top_of_the_other_spin_eV": 1.06}, "structure": {"cell": {"a": 6.518, "c": 7.732}, "sites": [["Cs", "1a", 0, 0, 0], ["Mn", "1d", "1/3", "2/3", 0.5], ["Sc", "1f", "2/3", "1/3", 0.5], ["Cl", "6l", 0.3734, 0.0052, 0.3137]], "relaxed_in": "r²SCAN+U+rVV10 (U = 1.7 eV on Mn)", "starting_structure": "a calculated one from the Alexandria database"}, "ground_state": {"method": "r²SCAN+U+rVV10", "program": "dft", "energy_above_hull_meV_per_atom": 32, "magnetic_order": "ferromagnetic", "kind_of_order_is_decided_in_this_method": false}, "notes_on_the_results": {"notes": ["Electrons, whose edge lies at a point near k = (0, 0, 0.08): 14.5 mₑ in the ab plane and 59 along c, with a harmonic mean of 19.4. Their density-of-states mass, that of one band with both spins which would hold as many carriers as all their valleys do, is 6.78 mₑ. At the edge's own wavevector, the next band of its spin lies 0.22 eV higher. Among the states within 0.1 eV of the edge, that vertical distance falls to about 0.02 eV. The other spin's edge lies about 0.05 eV higher.", "The remaining notes are on the crystal's structure and ground state.", "The magnetic order is undecided, since the lowest states are too close to rank with confidence.", "The gap depends on the order: in r²SCAN+U+rVV10 and on the same k-points, another state, with opposed spins and no net moment, has a gap that is 0.06 eV wider."], "on_the_method": {"known_error": "We have no test on magnets or on bands as narrow as its electrons' and holes', whose masses depend strongly on the functional and the U, and whose real carriers often hop as small polarons."}}, "run_times": {"this_property": ["r²SCAN+U+rVV10 single point with band energies, 6 runs (9 atoms, 192 k-points, spin-polarised): from 8 s (bands at 33 k-points) to 66 s (bands at 154 k-points) on 16 vCPUs, summing to 3.3 min.", "BoltzTraP2, band interpolation and Boltzmann transport (9 atoms, 8 bands, 180 irreducible k-points): 5 s on 4 vCPUs (Intel Xeon).", "Together these used 53 vCPU-minutes."]}}